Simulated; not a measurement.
{"formula": "CePdZn", "space_group": "Pnma", "property": "magnetic ordering temperature, exchange couplings and magnons", "method": {"name": "r²SCAN linear response, with a classical Monte Carlo", "program": "The DFT code and UppASD 6.0.2"}, "notes": ["The spins are turned slightly, with all the electrons free to relax, and the energy is mapped on E = −Σ J e·e over pairs of unit vectors, so a positive J favours parallel spins.", "The response is on a k-mesh of 432 points, with 132 empty bands and a smearing of 0.1 eV.", "The Curie–Weiss temperature is much rougher than an ordering temperature, and can have the wrong sign where couplings compete.", "The remaining notes are on the crystal's structure and ground state.", "r²SCAN leaves the 4f electron of trivalent Ce at the Fermi level, which can make an insulator a metal. A partly filled 4f shell has several states in r²SCAN, and a calculation can end in one that is up to 0.1 eV per atom above the lowest.", "r²SCAN can give a metal moments that are too large, or that the real one lacks, and can choose the wrong order."], "caution": "Some of these results are doubtful; see the notes after them.", "structure": {"cell": {"a": 7.024, "b": 4.448, "c": 7.968}, "sites": [["Ce", "4c", 0.0317, 0.25, 0.1954], ["Pd", "4c", 0.2708, 0.25, 0.895], ["Zn", "4c", 0.1551, 0.25, 0.5705]], "relaxed_in": "r²SCAN", "starting_structure": "a calculated one from the Materials Project"}, "values": {"curie_temperature_K": null}, "measured": ["The measured magnetic order is antiferromagnetic, from magnetic data, at low temperature (Hermes et al., Zeitschrift für Anorganische und Allgemeine Chemie, 2009).", "The measured Néel temperature is 3.2 K, from magnetic data (Hermes et al., Zeitschrift für Anorganische und Allgemeine Chemie, 2009).", "A real order can be non-collinear, or repeat over a longer distance than any of the few arrangements that are calculated."], "ground_state": {"method": "r²SCAN", "program": "dft", "energy_above_hull_meV_per_atom": 0, "magnetic_order": "ferromagnetic", "kind_of_order_is_decided_in_this_method": false}, "notes_on_the_results": {"notes": ["Because of the f moments of Ce, none of the figures below is given as a value.", "In this calculation it is a metal. Its spins are Ce 1.15 μB, with what they induce around them. Spin–orbit coupling is left out, and the functional describes the f moments of Ce badly, so what follows may be far from the truth.", "The chief couplings in meV, each with the first atom's number of such neighbours: Ce–Ce +1.68 (2 at 3.62 Å), +0.25 (2 at 3.85 Å), −0.40 (2 at 4.45 Å), +0.30 (2 at 5.36 Å), +0.16 (4 at 5.50 Å), +0.29 (4 at 5.73 Å). They are chosen by strength, number and nearness, and the strongest left out is Ce–Ce +0.29 (2 at 7.02 Å).", "All of one atom's couplings add up to: Ce +7.25 meV. The model fades them out between 7 and 14 Å, and each sum is of the faded ones, though the chief couplings are given whole.", "In the model this order is stable against every small turn, so no spiral, canting or other order lies lower.", "In a classical Monte Carlo (UppASD) it orders at 22 K, against 28 K in mean field. Moments this small change their size as they turn, which the model leaves out, so the temperatures may be wrong by a factor of two or more. The Curie–Weiss temperature is +28 K.", "Magnons, by UppASD's linear spin-wave theory without anisotropy: their band is 23 meV wide, and the stiffness D of ħω = Dq² is 50 meV Å², the geometric mean of three principal values that run from 27 to 74. That is an exchange stiffness A of 0.37 pJ/m. The higher magnons would be broadened by the electrons' spin flips.", "The remaining notes are on the crystal's structure and ground state.", "Learned potentials relaxed some other structures of this formula and put them higher, and DFT didn't calculate them, so one may still be lower.", "The magnetic order is undecided, since the lowest states are too close to rank with confidence."]}, "run_times": {"this_property": ["r²SCAN single point (12 atoms, 60 k-points, spin-polarised, light settings): 85 s on 4 vCPUs (AMD EPYC).", "r²SCAN single point with exchange couplings (12 atoms, 432 k-points, spin-polarised): 47 min on 16 vCPUs (AMD EPYC).", "UppASD, classical Heisenberg Monte Carlo temperature scan with the model's ground state and spin waves (4 spins and 380 couplings per cell, supercells of some thousands of spins): 41 s on 16 vCPUs (AMD EPYC).", "Together these used 13 vCPU-hours."]}}